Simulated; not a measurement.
{"material": "amorphous Si₈₃B₁₇ oxide", "family": "silicate glasses and oxynitrides", "design": {"base": "Si", "second": "B", "second_percent": 17, "third": null, "third_percent": 0, "fourth": null, "fourth_percent": 0, "nitrogen": 0}, "nominal_atomic_percent": {"B": 5.83, "O": 65.69, "Si": 28.47}, "method": "One cell of this glass, which learned potentials quenched from the melt and DFT then relaxed. One cell's values scatter about the glass's. Springs kept the hot anions from pairing. So fast a quench leaves more disorder than a real glass has, and the composition may really crystallise or unmix. VASP then calculated the cells in r²SCAN+rVV10 at one k-point, without spin. A learned potential proposes how the ions follow a strain or a field, and directions in which it slides are pinned. That can leave one cell's modulus a fifth too high. The moduli are Voigt's averages, an upper bound. Neighbours are counted within 1.32 times the cation's usual distance to its three nearest anions, and their means are over the cations. The mean bond length averages each kind of bond's median. The formation energy is from the elements' crystals and molecules, with no correction. The electrons' responses are plain r²SCAN's. The spectrum is of independent electrons on a finer mesh, with the empty bands raised by HSE06's shift. Tauc's line is fitted where α is 30,000 to 200,000 per cm, and no gap is given where it ends well below the cells' lowest transitions. The index is at 633 nm, from ε∞ in a finite field, with that spectrum's dispersion.", "check_against_measurements": {"summary": "Against measurements on dense films and bulk glasses of oxides and oxynitrides, this method's mean error, and its root-mean-square error in a change, were: density 1% low and 5% (45 cases); Young's modulus 18% low and 21% (29 cases); index 1% high and 3% (34 cases); dielectric constant κ 3% low and 37% (76 cases); Tauc gap 13% low and 23% (31 cases, and 1 with no value). Over amorphous materials of all sorts, they were 1% high and 2% for 50 bond lengths, and 1% high and 13% for 53 coordination numbers. No formation energy or thermal conductivity was compared.", "properties": {"density": {"bar": "met", "least_change_taken_as_resolved": "12%"}, "Young's modulus": {"bar": "missed, with an error in a change of 21% (23% among films), against a bar of 11% and 64% for predicting no change", "least_change_taken_as_resolved": "26%"}, "refractive index": {"bar": "missed, with an error in a change of 4.1% among films, against a bar of 3.5% and 19% for predicting no change", "least_change_taken_as_resolved": "7%"}, "dielectric constant κ": {"bar": "missed, with an error in a change of 37% (45% among films), against a bar of 15% and 90% for predicting no change", "least_change_taken_as_resolved": "57%"}, "Tauc gap": {"bar": "missed, with an error in a change of 23%, against a bar of 9% and 39% for predicting no change", "least_change_taken_as_resolved": "26%"}, "mean bond length": {"bar": "missed, with an error in a change of 2.7% among films, against a bar of 2% and 22% for predicting no change", "least_change_taken_as_resolved": "4%"}, "mean coordination number": {"bar": "missed, with an error in a change of 13% (15% among films), against a bar of 10% and 69% for predicting no change", "least_change_taken_as_resolved": "17%"}}}, "atoms_in_the_cell": {"B": 6, "O": 67, "Si": 29}, "density_g_per_cm3": 2.218, "youngs_modulus_gpa": 51.157, "mean_coordination": 3.829, "mean_bond_length_angstrom": 1.585, "formation_energy_ev_per_atom": -2.908, "static_dielectric_constant": 3.747, "refractive_index": 1.471, "tauc_gap_ev": 8.543, "bulk_modulus_gpa": 25.203, "shear_modulus_gpa": 22.018, "electronic_dielectric_constant": 2.143, "hse06_gap_between_levels_at_gamma_ev": 7.447, "failures": [], "structure_from_the_learned_potential": {"cubic_cell_side_angstrom": 11.36, "positions_angstrom": {"B": [[2.003, 3.017, 7.297], [6.724, 1.984, 0.306], [7.491, 7.008, 10.341], [10.33, 0.693, 1.659], [1.641, 9.4, 2.282], [1.7, 2.957, 3.006]], "O": [[0.788, 6.112, 1.48], [1.556, 8.072, 9.051], [0.581, 10.271, 10.234], [4.635, 11.277, 3.919], [5.838, 0.922, 8.418], [7.07, 10.636, 2.934], [7.554, 5.643, 10.28], [2.572, 8.888, 1.412], [6.679, 1.32, 4.428], [3.888, 6.767, 2.214], [10.138, 6.811, 2.915], [2.006, 10.469, 3.091], [10.054, 1.866, 2.296], [5.494, 10.103, 10.117], [1.419, 3.548, 1.808], [10.101, 3.517, 9.1], [3.935, 8.87, 3.66], [2.288, 3.536, 6.071], [5.062, 5.118, 10.441], [7.099, 3.827, 4.373], [7.413, 10.041, 0.446], [2.779, 10.59, 5.57], [10.442, 1.481, 7.462], [2.878, 5.731, 9.003], [2.96, 2.82, 3.514], [1.204, 10.306, 7.719], [10.258, 0.968, 10.056], [8.538, 7.775, 9.888], [0.71, 2.507, 3.811], [3.65, 0.496, 9.73], [7.98, 5.347, 2.47], [0.213, 5.878, 8.772], [7.046, 2.526, 6.661], [6.42, 7.68, 10.85], [5.144, 8.995, 1.235], [8.612, 5.981, 4.883], [0.487, 4.296, 10.821], [3.372, 3.201, 9.869], [6.916, 3.327, 0.096], [3.489, 5.148, 4.393], [8.766, 8.59, 5.4], [6.396, 3.582, 8.906], [9.008, 11.139, 6.039], [0.467, 8.71, 2.414], [8.771, 6.986, 7.441], [1.124, 3.621, 8.151], [2.624, 1.887, 7.759], [10.772, 6.795, 5.88], [8.203, 1.719, 8.874], [6.635, 10.229, 5.487], [7.459, 1.31, 1.232], [10.457, 8.879, 8.484], [5.883, 6.252, 3.976], [4.797, 3.003, 5.398], [1.834, 6.728, 6.764], [1.384, 1.495, 10.181], [10.122, 4.219, 3.521], [5.773, 1.284, 10.98], [0.864, 8.886, 5.529], [5.308, 4.5, 2.481], [2.802, 5.136, 0.213], [1.219, 6.782, 4.034], [0.239, 0.096, 5.574], [7.982, 9.428, 7.753], [9.425, 11.038, 1.694], [0.133, 0.527, 0.944], [9.831, 1.983, 4.945]], "Si": [[1.341, 4.773, 0.76], [0.594, 9.366, 8.892], [9.198, 7.097, 5.884], [2.752, 1.781, 9.387], [6.371, 2.672, 5.216], [7.813, 11.115, 1.585], [10.22, 0.826, 6.004], [10.475, 2.655, 3.631], [6.497, 4.404, 10.299], [0.349, 7.101, 2.678], [0.896, 7.279, 5.553], [4.49, 5.724, 3.265], [3.332, 10.336, 4.072], [3.52, 4.791, 10.18], [6.662, 4.951, 3.308], [9.261, 5.572, 3.443], [0.283, 0.437, 10.696], [0.132, 4.324, 9.232], [8.949, 8.278, 8.424], [1.637, 6.592, 8.385], [1.269, 10.332, 6.106], [6.232, 11.164, 4.207], [8.063, 9.846, 6.169], [9.781, 1.939, 8.861], [3.391, 3.589, 4.881], [6.121, 9.202, 11.321], [6.828, 2.196, 8.207], [3.948, 8.374, 2.1], [5.241, 0.312, 9.805]]}}, "structure_relaxed_by_dft": {"cubic_cell_side_angstrom": 11.346, "positions_angstrom": {"B": [[1.993, 3.016, 7.282], [6.721, 1.97, 0.311], [7.492, 6.994, 10.335], [10.326, 0.685, 1.676], [1.626, 9.413, 2.262], [1.696, 2.943, 3.003]], "O": [[0.781, 6.114, 1.475], [1.569, 8.071, 9.039], [0.58, 10.259, 10.24], [4.634, 11.255, 3.895], [5.817, 0.928, 8.385], [7.075, 10.606, 2.943], [7.561, 5.629, 10.279], [2.558, 8.895, 1.391], [6.673, 1.308, 4.435], [3.877, 6.765, 2.189], [10.127, 6.816, 2.931], [2.001, 10.481, 3.071], [10.031, 1.85, 2.32], [5.503, 10.088, 10.089], [1.413, 3.553, 1.815], [10.077, 3.51, 9.09], [3.898, 8.857, 3.648], [2.29, 3.54, 6.059], [5.065, 5.105, 10.442], [7.097, 3.811, 4.331], [7.415, 10.011, 0.447], [2.772, 10.593, 5.559], [10.436, 1.456, 7.479], [2.878, 5.722, 9.0], [2.96, 2.784, 3.51], [1.207, 10.319, 7.722], [10.236, 0.969, 10.077], [8.534, 7.77, 9.88], [0.703, 2.502, 3.813], [3.642, 0.493, 9.726], [7.971, 5.355, 2.445], [0.21, 5.883, 8.761], [7.049, 2.548, 6.65], [6.415, 7.663, 10.845], [5.128, 9.002, 1.225], [8.592, 5.971, 4.879], [0.484, 4.292, 10.805], [3.373, 3.195, 9.847], [6.918, 3.317, 0.114], [3.473, 5.129, 4.352], [8.763, 8.58, 5.396], [6.397, 3.576, 8.907], [8.98, 11.135, 6.032], [0.457, 8.715, 2.403], [8.77, 6.971, 7.438], [1.113, 3.626, 8.134], [2.601, 1.877, 7.747], [10.765, 6.775, 5.864], [8.187, 1.698, 8.863], [6.613, 10.202, 5.489], [7.45, 1.283, 1.237], [10.457, 8.874, 8.468], [5.87, 6.236, 3.955], [4.801, 3.009, 5.386], [1.842, 6.713, 6.756], [1.374, 1.499, 10.17], [10.106, 4.221, 3.511], [5.779, 1.281, 10.948], [0.864, 8.878, 5.545], [5.299, 4.495, 2.44], [2.8, 5.123, 0.22], [1.232, 6.793, 4.022], [0.225, 0.094, 5.564], [7.974, 9.412, 7.749], [9.428, 11.006, 1.696], [0.151, 0.535, 0.966], [9.817, 2.005, 4.971]], "Si": [[1.333, 4.77, 0.762], [0.604, 9.366, 8.891], [9.191, 7.082, 5.879], [2.744, 1.776, 9.375], [6.375, 2.672, 5.202], [7.816, 11.078, 1.591], [10.2, 0.829, 6.01], [10.454, 2.658, 3.642], [6.501, 4.393, 10.303], [0.347, 7.108, 2.671], [0.903, 7.27, 5.548], [4.478, 5.714, 3.233], [3.319, 10.335, 4.058], [3.523, 4.781, 10.175], [6.653, 4.941, 3.275], [9.243, 5.574, 3.436], [0.283, 0.44, 10.702], [0.121, 4.324, 9.216], [8.952, 8.268, 8.418], [1.644, 6.588, 8.378], [1.266, 10.332, 6.108], [6.226, 11.139, 4.205], [8.049, 9.831, 6.166], [9.763, 1.928, 8.868], [3.388, 3.576, 4.865], [6.115, 9.188, 11.302], [6.821, 2.196, 8.191], [3.93, 8.372, 2.081], [5.236, 0.311, 9.779]]}}, "run_times": ["melt and quench on the learned potential PET-MAD-S 1.6 (with VASP's single points, to correct its pressure), 3 runs (99 to 102 atoms): 2,491 to 2,743 s each on 4 vCPUs (Intel Xeon).", "r²SCAN+rVV10 relaxation in VASP, 6 runs (99 to 102 atoms): 306 to 498 s each on 16 vCPUs (AMD EPYC).", "r²SCAN response to a field in VASP, 4 runs (99 to 102 atoms): 847 to 1,536 s each on 16 vCPUs (AMD EPYC).", "r²SCAN+rVV10 force constants in VASP, 4 runs (99 to 102 atoms): 443 to 759 s each on 16 vCPUs (AMD EPYC, Intel Xeon).", "r²SCAN+rVV10 elastic constants in VASP, 6 runs (99 to 102 atoms): 660 to 1,003 s each on 16 vCPUs (AMD EPYC, Intel Xeon).", "HSE06 levels in VASP, 4 runs (99 to 102 atoms): 112 to 170 s each on 16 vCPUs (AMD EPYC).", "r²SCAN optical spectrum in VASP, 4 runs (99 to 102 atoms): 359 to 588 s each on 16 vCPUs (AMD EPYC, Intel Xeon).", "melt and quench on the learned potential PET-MAD-S 1.6, 3 runs (102 atoms): 3,012 to 5,733 s each on 4 vCPUs (AMD EPYC, Intel Xeon).", "r²SCAN response to a field in VASP (again, by damped steps, as the Born charges had missed their sum rule), 3 runs (102 atoms): 1,572 to 2,538 s each on 16 vCPUs (AMD EPYC)."]}